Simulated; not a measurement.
{"formula": "Ni2MnGa", "space_group": "Fm-3m", "property": "surface energy and work function", "of": {"face": "(1 1 1)", "terminations": ["Mn, with Ni at 0.83 Å beneath it as cut", "Ni, with Ga at 0.83 Å beneath it as cut"]}, "method": {"name": "r²SCAN on a slab", "program": "dft", "known_error": "In our r²SCAN tests on four faces of Fe and Ni, work functions were 0.25 to 1.0 eV too low, and Fe's mean surface energy matched measurement; other magnets' are untested."}, "notes": ["The slab was started in the crystal's magnetic order, and no other was tried at the face.", "The surface stress is rough: in our test on one face of a metal, it went from 0.8 to 1.9 N/m with the mesh and the thickness.", "The moments are sizes, for each element's outermost atoms, however deep those lie. Each is within a sphere whose radius is about 0.4 of its atom's shortest bond, so a change in that bond at the face changes the value by that alone.", "The cut breaks 27.8 Ni–Mn (2.50 Å), 20.8 Mn–Ga (2.88 Å), 20.8 Ni–Ni (2.88 Å) and 13.9 Ni–Ga (2.50 Å) bonds per nm², for the two new faces together.", "The slab's two sides differ, so its energy and stress are their means, and any pair of numbers is in the order of the terminations.", "The slab is bare and stoichiometric. A learned potential (PET-OMat) chose its cut and starting positions, from which r²SCAN relaxed it, with its middle held. A reconstruction may have been missed, and no other thickness was tried.", "The remaining notes are on the crystal's structure and ground state.", "A real form can lie above another if it is made at high pressure or temperature. DFT can also misrank two forms, as r²SCAN puts rutile above anatase, and hcp Co above bcc.", "r²SCAN can give a metal moments that are too large, or that the real one lacks, and can choose the wrong order."], "caution": "The crystal's structure or ground state is in some doubt; see the notes after the results.", "structure": {"cell": {"a": 5.769}, "sites": [["Ni", "8c", 0.25, 0.25, 0.25], ["Mn", "4a", 0, 0, 0], ["Ga", "4b", 0.5, 0.5, 0.5]], "relaxed_in": "r²SCAN", "starting_structure": "a calculated one from the Materials Project", "slab": {"atoms": 16, "thickness_A": 13.3, "surface_cell": {"a": 4.08, "b": 4.08, "gamma": 120.0}}}, "values": {"mean_surface_energy_J_per_m2": 1.93, "work_function_eV": [3.75, 4.26], "mean_tensile_surface_stress_averaged_over_directions_N_per_m": 2.3, "outer_atoms_move_out_from_slab_middle_A": [{"Mn": 0.0}, {"Ni": -0.26}], "moment_within_spheres_of_topmost_atoms_μB": [{"Mn": 4.04, "Ni": 0.42}, {"Mn": 3.49, "Ni": 0.34}], "their_moment_within_spheres_in_the_crystal_μB": [{"Mn": 3.65, "Ni": 0.56}, {"Mn": 3.65, "Ni": 0.56}]}, "ground_state": {"method": "r²SCAN", "program": "dft", "energy_above_hull_meV_per_atom": 11, "magnetic_order": "ferromagnetic"}, "notes_on_the_results": {"notes": ["Another cut of this face gives 1.99 J/m², as the mean of its two sides.", "Another cut of this face gives 2.06 J/m².", "The remaining notes are on the crystal's structure and ground state.", "The crystal lies 11 meV per atom above another structure of this formula, one from the Materials Project in space group I4/mmm."]}, "run_times": {"this_property": ["The learned potential PET-OMat, first guess at the structure, which DFT may not use (4 atoms): 10 s on 4 vCPUs (AMD EPYC).", "The learned potential PET-OMat, screening and relaxations of candidate slabs, 3 runs (at most 96 atoms): from 24 s (1 face) to 83 s (7 faces) on 16 vCPUs, summing to 2.2 min.", "r²SCAN relaxation in a fixed cell, 6 runs (spin-polarised, cell with vacuum, 4 steps): from 25 s (16 atoms, 81 k-points) to 1.9 min (32 atoms, 54 k-points) on 16 vCPUs (AMD EPYC), summing to 5.7 min.", "r²SCAN single point, 8 runs (spin-polarised): from 26 s (8 atoms, 2,300 k-points) to 2.5 min (32 atoms, 112 k-points, cell with vacuum) on 16 vCPUs (AMD EPYC), summing to 9.2 min.", "r²SCAN single point, 3 runs (4 atoms, spin-polarised): from 56 s (3,920 k-points) to 2.1 min (4,480 k-points) on 4 vCPUs (AMD EPYC), summing to 4.0 min.", "Together these used 4.8 vCPU-hours.", "These runs were for 6 cuts of its faces together."]}}